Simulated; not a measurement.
{"material": "amorphous Al₀.₈Y₀.₂O₁.₅ on GaAs", "family": "amorphous insulators on silicon, germanium and other cubic channels", "design": {"channel": "GaAs", "host": "Al", "guest": "Y", "share": 0.2, "nitrogen": 0}, "what": "one periodic stack of amorphous Al₀.₈Y₀.₂O₁.₅ and GaAs(001), with two interfaces", "formula": "Al48Ga48Y12As40O102", "method": "A stack is periodic, with two abrupt interfaces on GaAs(001), and has no native oxide, interlayer, hydrogen or fixed charge. Both of the channel's faces end in Ga. The insulator has just enough extra anions to take the electrons of the faces' cut bonds. The insulator was melted and quenched between the faces by the learned potential PET-MAD, with every mass set to 25 u, under restraints that keep the channel whole, its back bonds free of anions, the anions apart and the film unpolarised. Then r²SCAN relaxed it for up to about eight steps at one k-point, with the channel's inner planes held, and lined up the two sides by the potentials at their atoms. The insulator's edges are medians over 6 cells of the glass alone, which PET-MAD quenched and r²SCAN relaxed. They are from PBE0 with 1/ε∞ of exact exchange, in one snapshot of PET-MAD's zero-point and 300 K vibrations. The channel's edges are HSE06's at r²SCAN's lattice, with the valence edge raised as spin–orbit coupling raises r²SCAN's. The code is our DFT code, but for the channel's lattice and spin–orbit shift and the glass's ε∞, which are VASP's.", "check_against_measurements": {"summary": "This method failed its check, against internal photoemission from one group on 12 channels and photoemission from seven groups on silicon. Between channels, a change in the insulator's conduction edge over the channel's valence edge was 0.68 eV off (root mean square), where 0.5 was allowed and predicting no change gives 0.70. A change of insulator was 0.69 eV off for electrons, against 0.64, and 0.87 for holes, against 0.92. Without silica, both were about twice as far off as predicting no change. Against internal photoemission, the conduction edges of insulators other than silica lay 0.5 eV too low on silicon, on average, and 0.5 eV too high on germanium. Barriers for holes were 0.7 eV too high on average, and Al₂O₃'s and HfO₂'s on silicon 0.9 to 2.3 eV too high. Nine of the alloy channels weren't compared, SiGe among them. The channel's gap, which the barrier for electrons subtracts, is unchecked, as are the density, the permittivity and the bonds.", "properties": {}}, "caveats": ["The potential feels no long-range field, and it sets where the ions near the interface end up, and so the interface's dipole. Melting eight pairs again in r²SCAN moved their mean barriers by up to 0.7 eV, and the standard errors leave that out.", "A stack has a gap if r²SCAN gives it over 0.3 eV at its one k-point. The others are averaged in, and the mean is unsound if they are the majority.", "By our own rule, a cell is partly crystallised if its cations' strongest Bragg peak is over half a perfect crystal's. Glassy ones have 0.15 to 0.4 of it, and some lie between.", "The hybrid's gaps of these glasses can miss those of real films by about 2 eV either way. Silica's is 9.9 eV against a measured 8.9 (Afanas'ev and Stesmans, 2000)."], "against_photoemission": "This very pair wasn't compared. In the check's Al₂O₃ on GaAs, the insulator's conduction edge over the channel's valence edge is 0.12 eV below one group's measured value, and the barrier for holes is 1.19 eV above what follows from that group's gap of the insulator. This design may miss by another amount.", "this_stack": {"electron_barrier_ev": 2.483, "hole_barrier_ev": 3.177, "r2scan_gap_at_one_k_point_ev": 1.842}, "mean_of_all_stacks": {"electron_barrier_ev": 2.102, "hole_barrier_ev": 3.559, "percent_with_a_gap": 100.0}, "partly_crystallised": false, "strongest_bragg_peak_of_the_cations": 0.162, "mean_atom_of_the_channel_faces": {"bonds_to_insulator_anions": 2.0, "bonds_to_insulator_cations": 0.062, "bonds_along_the_face": 0.0, "share_with_under_four_bonds": 0.0}, "largest_force_left_ev_angstrom": 0.048, "quench_ps": 13.8, "structure_from_learned_potential": {"lattice_angstrom": [[11.336, 0.0, 0.0], [0.0, 11.336, 0.0], [0.0, 0.0, 31.127]], "sites_fractional": [["Ga", 0.999, 0.9908, 0.4622], ["Ga", 0.3331, 0.2599, 0.4618], ["Ga", 0.0414, 0.5011, 0.4529], ["Ga", 0.2254, 0.7198, 0.4524], ["Ga", 0.5383, 0.0193, 0.448], ["Ga", 0.7201, 0.2395, 0.4581], ["Ga", 0.5054, 0.4824, 0.4492], ["Ga", 0.7961, 0.7763, 0.4553], ["As", 0.1516, 0.3583, 0.413], ["As", 0.3895, 0.1231, 0.4063], ["As", 0.1228, 0.8741, 0.411], ["As", 0.3831, 0.6273, 0.4107], ["As", 0.632, 0.3699, 0.4045], ["As", 0.8802, 0.1309, 0.417], ["As", 0.6454, 0.8716, 0.4091], ["As", 0.8891, 0.6187, 0.4133], ["Ga", 0.0051, 0.2513, 0.3674], ["Ga", 0.2486, 0.9992, 0.3648], ["Ga", 0.0012, 0.7505, 0.3641], ["Ga", 0.2541, 0.4993, 0.3653], ["Ga", 0.5024, 0.2524, 0.3607], ["Ga", 0.7604, 0.0084, 0.3653], ["Ga", 0.5048, 0.7538, 0.3646], ["Ga", 0.7563, 0.5041, 0.3642], ["As", 0.125, 0.125, 0.3187], ["As", 0.375, 0.375, 0.3187], ["As", 0.125, 0.625, 0.3187], ["As", 0.375, 0.875, 0.3187], ["As", 0.625, 0.125, 0.3187], ["As", 0.875, 0.375, 0.3187], ["As", 0.625, 0.625, 0.3187], ["As", 0.875, 0.875, 0.3187], ["Ga", 0.0, 0.0, 0.2732], ["Ga", 0.25, 0.25, 0.2732], ["Ga", 0.0, 0.5, 0.2732], ["Ga", 0.25, 0.75, 0.2732], ["Ga", 0.5, 0.0, 0.2732], ["Ga", 0.75, 0.25, 0.2732], ["Ga", 0.5, 0.5, 0.2732], ["Ga", 0.75, 0.75, 0.2732], ["As", 0.125, 0.375, 0.2276], ["As", 0.375, 0.125, 0.2276], ["As", 0.125, 0.875, 0.2276], ["As", 0.375, 0.625, 0.2276], ["As", 0.625, 0.375, 0.2276], ["As", 0.875, 0.125, 0.2276], ["As", 0.625, 0.875, 0.2276], ["As", 0.875, 0.625, 0.2276], ["Ga", 0.0, 0.25, 0.1821], ["Ga", 0.25, 0.0, 0.1821], ["Ga", 0.0, 0.75, 0.1821], ["Ga", 0.25, 0.5, 0.1821], ["Ga", 0.5, 0.25, 0.1821], ["Ga", 0.75, 0.0, 0.1821], ["Ga", 0.5, 0.75, 0.1821], ["Ga", 0.75, 0.5, 0.1821], ["As", 0.125, 0.125, 0.1366], ["As", 0.375, 0.375, 0.1366], ["As", 0.125, 0.625, 0.1366], ["As", 0.375, 0.875, 0.1366], ["As", 0.625, 0.125, 0.1366], ["As", 0.875, 0.375, 0.1366], ["As", 0.625, 0.625, 0.1366], ["As", 0.875, 0.875, 0.1366], ["Ga", 0.0025, 0.9906, 0.0895], ["Ga", 0.2508, 0.2498, 0.0951], ["Ga", 0.9929, 0.5075, 0.0898], ["Ga", 0.2475, 0.7512, 0.0901], ["Ga", 0.5076, 0.988, 0.0892], ["Ga", 0.7543, 0.248, 0.0919], ["Ga", 0.4993, 0.5001, 0.0907], ["Ga", 0.7422, 0.7588, 0.0893], ["As", 0.1315, 0.3758, 0.0511], ["As", 0.3696, 0.1209, 0.0515], ["As", 0.1189, 0.8659, 0.0394], ["As", 0.3706, 0.6269, 0.0448], ["As", 0.6245, 0.365, 0.0474], ["As", 0.8873, 0.1304, 0.0448], ["As", 0.6337, 0.882, 0.0372], ["As", 0.8644, 0.6353, 0.0424], ["Ga", 0.0335, 0.2445, 0.0032], ["Ga", 0.2373, 0.0172, 0.004], ["Ga", 0.987, 0.7516, 0.987], ["Ga", 0.2658, 0.4744, 0.004], ["Ga", 0.4823, 0.2474, 0.0057], ["Ga", 0.7621, 0.0932, 0.9847], ["Ga", 0.5148, 0.7277, 0.9993], ["Ga", 0.7183, 0.5126, 0.0031], ["Al", 0.0692, 0.9986, 0.5629], ["O", 0.6348, 0.9878, 0.7987], ["Al", 0.0662, 0.0925, 0.8421], ["Al", 0.5303, 0.8892, 0.6797], ["O", 0.1147, 0.0387, 0.8957], ["Al", 0.0956, 0.8797, 0.9106], ["Y", 0.6391, 0.6628, 0.7391], ["O", 0.4624, 0.8277, 0.6335], ["Y", 0.2568, 0.8324, 0.6292], ["Al", 0.6023, 0.7672, 0.9064], ["O", 0.5479, 0.146, 0.8784], ["Al", 0.951, 0.6874, 0.6606], ["Al", 0.6464, 0.221, 0.9189], ["O", 0.9187, 0.0021, 0.579], ["Al", 0.4304, 0.0619, 0.9307], ["O", 0.9776, 0.2164, 0.8373], ["O", 0.202, 0.1522, 0.8241], ["O", 0.7493, 0.0161, 0.9351], ["O", 0.7934, 0.1642, 0.6968], ["O", 0.0794, 0.051, 0.5092], ["Al", 0.9407, 0.2158, 0.6912], ["O", 0.8563, 0.711, 0.6117], ["O", 0.2334, 0.4016, 0.5476], ["O", 0.9323, 0.3596, 0.7154], ["Al", 0.4115, 0.0662, 0.5338], ["O", 0.9087, 0.535, 0.6531], ["Al", 0.291, 0.9616, 0.7137], ["O", 0.2627, 0.8077, 0.6978], ["Al", 0.0445, 0.4361, 0.7487], ["Al", 0.5272, 0.036, 0.7604], ["O", 0.6658, 0.7351, 0.8037], ["O", 0.7357, 0.1646, 0.6082], ["O", 0.2302, 0.6241, 0.5674], ["O", 0.4515, 0.9396, 0.7239], ["Y", 0.8367, 0.8353, 0.5557], ["O", 0.1498, 0.3036, 0.8999], ["O", 0.8087, 0.5641, 0.747], ["O", 0.3789, 0.9319, 0.5672], ["O", 0.398, 0.3814, 0.9846], ["O", 0.4534, 0.708, 0.5227], ["Y", 0.2027, 0.4741, 0.6384], ["Al", 0.4379, 0.2664, 0.8832], ["Y", 0.1821, 0.3482, 0.83], ["Al", 0.8164, 0.478, 0.6963], ["O", 0.6192, 0.8822, 0.8685], ["O", 0.9768, 0.1999, 0.6369], ["Y", 0.0204, 0.9401, 0.743], ["O", 0.7772, 0.4868, 0.9482], ["Y", 0.4284, 0.5451, 0.849], ["Al", 0.6823, 0.6159, 0.8385], ["O", 0.6961, 0.3755, 0.7251], ["Al", 0.8851, 0.1501, 0.595], ["Al", 0.3516, 0.8354, 0.9148], ["Al", 0.9374, 0.6894, 0.755], ["O", 0.7499, 0.2482, 0.9627], ["Al", 0.7286, 0.4269, 0.7793], ["O", 0.842, 0.4237, 0.8165], ["O", 0.541, 0.1436, 0.9616], ["O", 0.6511, 0.8536, 0.5786], ["O", 0.1057, 0.6941, 0.652], ["Y", 0.6563, 0.698, 0.6284], ["O", 0.8996, 0.8764, 0.4858], ["O", 0.5759, 0.5755, 0.9786], ["O", 0.4831, 0.5791, 0.7216], ["O", 0.5893, 0.0052, 0.6483], ["O", 0.1459, 0.1093, 0.5914], ["O", 0.9484, 0.4465, 0.8919], ["Al", 0.6579, 0.1365, 0.665], ["Al", 0.267, 0.2726, 0.7172], ["Al", 0.2431, 0.6215, 0.9157], ["O", 0.6133, 0.5854, 0.5718], ["Al", 0.9367, 0.5273, 0.8409], ["Al", 0.9231, 0.5584, 0.5935], ["O", 0.0104, 0.9815, 0.8105], ["O", 0.6161, 0.5077, 0.8051], ["O", 0.6835, 0.546, 0.6713], ["O", 0.7692, 0.2765, 0.8862], ["O", 0.5697, 0.3518, 0.5617], ["Al", 0.957, 0.8369, 0.8282], ["O", 0.1445, 0.6012, 0.4833], ["O", 0.9724, 0.6468, 0.9436], ["O", 0.8407, 0.8829, 0.862], ["O", 0.5232, 0.0963, 0.5711], ["Al", 0.8338, 0.6168, 0.9226], ["O", 0.3107, 0.5587, 0.7918], ["O", 0.0553, 0.4754, 0.8046], ["Al", 0.0841, 0.435, 0.9211], ["O", 0.8189, 0.4724, 0.5632], ["O", 0.3846, 0.3728, 0.7207], ["Y", 0.1676, 0.6721, 0.8205], ["O", 0.5934, 0.1342, 0.7243], ["O", 0.3325, 0.9681, 0.9594], ["Y", 0.1377, 0.2383, 0.5394], ["Al", 0.5321, 0.9444, 0.5973], ["Al", 0.7271, 0.8721, 0.8191], ["O", 0.7348, 0.2525, 0.7931], ["O", 0.4011, 0.3946, 0.4812], ["O", 0.5414, 0.3513, 0.9154], ["O", 0.2453, 0.5598, 0.7011], ["O", 0.0185, 0.4197, 0.5061], ["O", 0.6137, 0.1337, 0.4782], ["Al", 0.6724, 0.4506, 0.5399], ["O", 0.0456, 0.1066, 0.7042], ["Al", 0.1837, 0.1663, 0.9213], ["O", 0.7587, 0.3464, 0.5017], ["Al", 0.1369, 0.7323, 0.5434], ["Al", 0.4867, 0.4702, 0.9489], ["O", 0.3764, 0.3558, 0.8451], ["Y", 0.5207, 0.4271, 0.6739], ["O", 0.1645, 0.3377, 0.7529], ["Al", 0.2848, 0.0793, 0.7863], ["O", 0.9854, 0.3382, 0.9586], ["Al", 0.3793, 0.8389, 0.5207], ["O", 0.9659, 0.881, 0.9439], ["O", 0.5658, 0.2532, 0.6462], ["O", 0.0963, 0.7599, 0.7576], ["Al", 0.5959, 0.2245, 0.591], ["Al", 0.134, 0.1351, 0.6509], ["O", 0.0306, 0.5776, 0.7258], ["Al", 0.849, 0.3532, 0.9297], ["O", 0.3157, 0.1732, 0.5136], ["O", 0.0818, 0.8116, 0.8614], ["O", 0.7458, 0.7543, 0.9314], ["O", 0.3389, 0.1801, 0.9146], ["O", 0.8608, 0.8402, 0.7804], ["O", 0.0026, 0.6492, 0.5488], ["O", 0.1613, 0.5381, 0.8765], ["O", 0.2324, 0.0084, 0.6619], ["O", 0.3902, 0.477, 0.6225], ["O", 0.643, 0.794, 0.6906], ["O", 0.3242, 0.7165, 0.8716], ["Al", 0.1576, 0.6881, 0.7091], ["O", 0.415, 0.9587, 0.887], ["O", 0.2123, 0.9603, 0.7625], ["Al", 0.823, 0.8903, 0.9182], ["O", 0.727, 0.7369, 0.5067], ["O", 0.9379, 0.2333, 0.5513], ["O", 0.9175, 0.7741, 0.7042], ["O", 0.1774, 0.5222, 0.9574], ["O", 0.2354, 0.8035, 0.5046], ["O", 0.5948, 0.5307, 0.4965], ["O", 0.5802, 0.6343, 0.8793], ["O", 0.3184, 0.1344, 0.734], ["O", 0.2029, 0.2756, 0.6643], ["O", 0.4425, 0.9595, 0.4922], ["Al", 0.5998, 0.6705, 0.5243], ["Al", 0.7096, 0.2236, 0.7401], ["Al", 0.1196, 0.5137, 0.5426], ["O", 0.1469, 0.1419, 0.9765], ["Y", 0.4031, 0.4949, 0.5534], ["Al", 0.5288, 0.0029, 0.8486], ["O", 0.8126, 0.6072, 0.867], ["O", 0.2079, 0.7823, 0.934], ["O", 0.4832, 0.7842, 0.9429], ["O", 0.4298, 0.0529, 0.805], ["Al", 0.8387, 0.2762, 0.8359], ["O", 0.1166, 0.8576, 0.5757], ["Al", 0.8899, 0.365, 0.5308], ["O", 0.0497, 0.4633, 0.5914], ["O", 0.3818, 0.5433, 0.9193], ["O", 0.9637, 0.6711, 0.8142], ["Al", 0.3512, 0.518, 0.7392]]}, "structure_after_r2scan": {"lattice_angstrom": [[11.336, 0.0, 0.0], [0.0, 11.336, 0.0], [0.0, 0.0, 31.127]], "sites_fractional": [["Ga", 0.9948, 0.9903, 0.4622], ["Ga", 0.3242, 0.2635, 0.4614], ["Ga", 0.036, 0.5016, 0.4532], ["Ga", 0.2195, 0.7201, 0.4526], ["Ga", 0.5347, 0.0195, 0.4485], ["Ga", 0.7159, 0.2397, 0.4583], ["Ga", 0.4993, 0.4829, 0.4493], ["Ga", 0.7919, 0.7768, 0.4557], ["As", 0.1476, 0.3589, 0.4134], ["As", 0.3869, 0.1243, 0.4067], ["As", 0.1198, 0.8745, 0.4108], ["As", 0.3795, 0.629, 0.4111], ["As", 0.6281, 0.3703, 0.4049], ["As", 0.8772, 0.1311, 0.4172], ["As", 0.6424, 0.872, 0.4093], ["As", 0.8853, 0.619, 0.4136], ["Ga", 0.003, 0.2499, 0.3674], ["Ga", 0.2483, 0.999, 0.365], ["Ga", 0.9993, 0.7494, 0.3642], ["Ga", 0.2534, 0.4992, 0.3654], ["Ga", 0.5011, 0.2512, 0.3609], ["Ga", 0.7589, 0.0078, 0.3655], ["Ga", 0.5038, 0.7535, 0.3647], ["Ga", 0.7545, 0.5031, 0.3644], ["As", 0.125, 0.125, 0.3187], ["As", 0.375, 0.375, 0.3187], ["As", 0.125, 0.625, 0.3187], ["As", 0.375, 0.875, 0.3187], ["As", 0.625, 0.125, 0.3187], ["As", 0.875, 0.375, 0.3187], ["As", 0.625, 0.625, 0.3187], ["As", 0.875, 0.875, 0.3187], ["Ga", 0.0, 0.0, 0.2732], ["Ga", 0.25, 0.25, 0.2732], ["Ga", 0.0, 0.5, 0.2732], ["Ga", 0.25, 0.75, 0.2732], ["Ga", 0.5, 0.0, 0.2732], ["Ga", 0.75, 0.25, 0.2732], ["Ga", 0.5, 0.5, 0.2732], ["Ga", 0.75, 0.75, 0.2732], ["As", 0.125, 0.375, 0.2276], ["As", 0.375, 0.125, 0.2276], ["As", 0.125, 0.875, 0.2276], ["As", 0.375, 0.625, 0.2276], ["As", 0.625, 0.375, 0.2276], ["As", 0.875, 0.125, 0.2276], ["As", 0.625, 0.875, 0.2276], ["As", 0.875, 0.625, 0.2276], ["Ga", 0.0, 0.25, 0.1821], ["Ga", 0.25, 0.0, 0.1821], ["Ga", 0.0, 0.75, 0.1821], ["Ga", 0.25, 0.5, 0.1821], ["Ga", 0.5, 0.25, 0.1821], ["Ga", 0.75, 0.0, 0.1821], ["Ga", 0.5, 0.75, 0.1821], ["Ga", 0.75, 0.5, 0.1821], ["As", 0.125, 0.125, 0.1366], ["As", 0.375, 0.375, 0.1366], ["As", 0.125, 0.625, 0.1366], ["As", 0.375, 0.875, 0.1366], ["As", 0.625, 0.125, 0.1366], ["As", 0.875, 0.375, 0.1366], ["As", 0.625, 0.625, 0.1366], ["As", 0.875, 0.875, 0.1366], ["Ga", 0.0005, 0.9924, 0.0892], ["Ga", 0.249, 0.2513, 0.0948], ["Ga", 0.9914, 0.5084, 0.0898], ["Ga", 0.2449, 0.7536, 0.0897], ["Ga", 0.5063, 0.9895, 0.089], ["Ga", 0.7527, 0.2496, 0.0917], ["Ga", 0.4972, 0.5018, 0.0906], ["Ga", 0.7418, 0.7595, 0.0886], ["As", 0.1285, 0.3772, 0.051], ["As", 0.3664, 0.1214, 0.0515], ["As", 0.1147, 0.8669, 0.0389], ["As", 0.3673, 0.6279, 0.0447], ["As", 0.6203, 0.3653, 0.0473], ["As", 0.8837, 0.1319, 0.0447], ["As", 0.6319, 0.8844, 0.0367], ["As", 0.8628, 0.6338, 0.0418], ["Ga", 0.0282, 0.2471, 0.003], ["Ga", 0.2326, 0.0197, 0.0038], ["Ga", 0.9821, 0.7523, 0.986], ["Ga", 0.2609, 0.4769, 0.0034], ["Ga", 0.4769, 0.2489, 0.0055], ["Ga", 0.7563, 0.0955, 0.9851], ["Ga", 0.5105, 0.7295, 0.999], ["Ga", 0.7129, 0.5132, 0.0031], ["Al", 0.0593, 0.0019, 0.5626], ["O", 0.6231, 0.9886, 0.7983], ["Al", 0.0555, 0.0953, 0.8417], ["Al", 0.5186, 0.8931, 0.6793], ["O", 0.1051, 0.0424, 0.8956], ["Al", 0.0872, 0.8836, 0.9105], ["Y", 0.6278, 0.667, 0.7383], ["O", 0.4496, 0.8326, 0.6334], ["Y", 0.2437, 0.8342, 0.6292], ["Al", 0.5935, 0.7696, 0.9061], ["O", 0.5384, 0.1466, 0.879], ["Al", 0.9375, 0.6936, 0.6602], ["Al", 0.639, 0.2223, 0.9192], ["O", 0.9086, 0.0063, 0.5789], ["Al", 0.4244, 0.0646, 0.9297], ["O", 0.9662, 0.2183, 0.8371], ["O", 0.1913, 0.1553, 0.824], ["O", 0.7429, 0.0185, 0.9355], ["O", 0.781, 0.1685, 0.6967], ["O", 0.071, 0.0543, 0.5092], ["Al", 0.9288, 0.2188, 0.6917], ["O", 0.8454, 0.7155, 0.6109], ["O", 0.2247, 0.4039, 0.5493], ["O", 0.9208, 0.3637, 0.7155], ["Al", 0.4012, 0.0687, 0.5332], ["O", 0.8965, 0.5408, 0.6531], ["Al", 0.279, 0.9634, 0.7135], ["O", 0.2507, 0.8099, 0.6979], ["Al", 0.0344, 0.4392, 0.7485], ["Al", 0.5153, 0.0387, 0.7601], ["O", 0.6555, 0.7366, 0.8037], ["O", 0.7254, 0.1684, 0.608], ["O", 0.2209, 0.6282, 0.5676], ["O", 0.4395, 0.9422, 0.7237], ["Y", 0.8243, 0.842, 0.5555], ["O", 0.1415, 0.3066, 0.9002], ["O", 0.7975, 0.5671, 0.7475], ["O", 0.368, 0.935, 0.5665], ["O", 0.394, 0.3843, 0.9854], ["O", 0.4443, 0.71, 0.5219], ["Y", 0.1942, 0.4729, 0.6378], ["Al", 0.43, 0.269, 0.8833], ["Y", 0.1729, 0.3514, 0.83], ["Al", 0.8057, 0.4831, 0.6962], ["O", 0.6097, 0.8847, 0.8684], ["O", 0.965, 0.2005, 0.6375], ["Y", 0.0092, 0.9423, 0.7428], ["O", 0.7697, 0.4888, 0.948], ["Y", 0.4192, 0.5476, 0.8485], ["Al", 0.6725, 0.6173, 0.8382], ["O", 0.6844, 0.3794, 0.7251], ["Al", 0.8748, 0.1536, 0.5948], ["Al", 0.3429, 0.8387, 0.9152], ["Al", 0.926, 0.6921, 0.7552], ["O", 0.7433, 0.2496, 0.9631], ["Al", 0.7182, 0.4303, 0.7791], ["O", 0.8305, 0.4271, 0.8167], ["O", 0.5345, 0.1449, 0.9616], ["O", 0.6397, 0.8581, 0.5789], ["O", 0.0916, 0.7016, 0.6522], ["Y", 0.6443, 0.7021, 0.6276], ["O", 0.8948, 0.8771, 0.486], ["O", 0.5702, 0.577, 0.9792], ["O", 0.4717, 0.5827, 0.7213], ["O", 0.577, 0.0093, 0.6481], ["O", 0.1344, 0.1134, 0.5913], ["O", 0.9398, 0.447, 0.8916], ["Al", 0.6467, 0.1401, 0.6645], ["Al", 0.2562, 0.2754, 0.7168], ["Al", 0.2355, 0.6242, 0.9154], ["O", 0.6033, 0.5886, 0.5712], ["Al", 0.927, 0.5293, 0.8409], ["Al", 0.9138, 0.5627, 0.5932], ["O", 0.0003, 0.9834, 0.8105], ["O", 0.6048, 0.5093, 0.8053], ["O", 0.6725, 0.5513, 0.6715], ["O", 0.7606, 0.2778, 0.8864], ["O", 0.5606, 0.3555, 0.5614], ["Al", 0.9475, 0.8388, 0.8283], ["O", 0.1382, 0.602, 0.4831], ["O", 0.9631, 0.6476, 0.9429], ["O", 0.831, 0.8838, 0.8621], ["O", 0.5112, 0.1002, 0.5711], ["Al", 0.8238, 0.6195, 0.9225], ["O", 0.3009, 0.561, 0.7915], ["O", 0.0448, 0.4767, 0.8046], ["Al", 0.0754, 0.4386, 0.9209], ["O", 0.8101, 0.4762, 0.5629], ["O", 0.3733, 0.3763, 0.7197], ["Y", 0.1581, 0.6753, 0.8203], ["O", 0.5809, 0.1376, 0.7243], ["O", 0.3271, 0.971, 0.9592], ["Y", 0.1284, 0.241, 0.5387], ["Al", 0.5196, 0.9488, 0.5971], ["Al", 0.7169, 0.8736, 0.819], ["O", 0.7245, 0.2552, 0.7928], ["O", 0.3941, 0.3971, 0.4815], ["O", 0.5342, 0.3528, 0.9157], ["O", 0.2326, 0.5623, 0.7006], ["O", 0.012, 0.421, 0.5064], ["O", 0.6134, 0.1311, 0.4788], ["Al", 0.664, 0.4531, 0.5394], ["O", 0.0339, 0.1112, 0.7053], ["Al", 0.1762, 0.1691, 0.921], ["O", 0.751, 0.3482, 0.5018], ["Al", 0.1274, 0.7355, 0.5431], ["Al", 0.4806, 0.4727, 0.9487], ["O", 0.3674, 0.3591, 0.8458], ["Y", 0.5111, 0.4311, 0.6734], ["O", 0.1543, 0.3409, 0.7526], ["Al", 0.2736, 0.0824, 0.7861], ["O", 0.9773, 0.3422, 0.9593], ["Al", 0.3705, 0.8414, 0.5201], ["O", 0.9583, 0.8828, 0.9443], ["O", 0.5552, 0.2571, 0.6458], ["O", 0.0854, 0.763, 0.7578], ["Al", 0.5857, 0.228, 0.5906], ["Al", 0.1217, 0.1379, 0.6507], ["O", 0.0194, 0.5809, 0.7264], ["Al", 0.8416, 0.3553, 0.9295], ["O", 0.3057, 0.1761, 0.5129], ["O", 0.0727, 0.8146, 0.8615], ["O", 0.7366, 0.7569, 0.9318], ["O", 0.3314, 0.183, 0.9149], ["O", 0.8501, 0.8414, 0.7809], ["O", 0.995, 0.6497, 0.5486], ["O", 0.1518, 0.5409, 0.8767], ["O", 0.2174, 0.0103, 0.6623], ["O", 0.3815, 0.4807, 0.6225], ["O", 0.6311, 0.7974, 0.6899], ["O", 0.3144, 0.7182, 0.8721], ["Al", 0.1446, 0.6908, 0.7088], ["O", 0.4053, 0.9604, 0.8864], ["O", 0.2017, 0.963, 0.7626], ["Al", 0.8149, 0.8922, 0.9183], ["O", 0.7181, 0.7411, 0.5066], ["O", 0.9291, 0.2373, 0.5518], ["O", 0.9042, 0.7771, 0.7046], ["O", 0.1692, 0.5255, 0.9576], ["O", 0.2262, 0.8061, 0.5043], ["O", 0.5902, 0.5335, 0.4956], ["O", 0.5712, 0.6365, 0.8794], ["O", 0.3071, 0.1379, 0.7341], ["O", 0.1925, 0.2779, 0.664], ["O", 0.435, 0.9619, 0.4919], ["Al", 0.5909, 0.6725, 0.5233], ["Al", 0.6966, 0.2272, 0.7398], ["Al", 0.1108, 0.5169, 0.5435], ["O", 0.1412, 0.144, 0.9766], ["Y", 0.394, 0.4979, 0.5534], ["Al", 0.5187, 0.0043, 0.8479], ["O", 0.8025, 0.6089, 0.8671], ["O", 0.1988, 0.7862, 0.9345], ["O", 0.4754, 0.7865, 0.943], ["O", 0.4189, 0.0565, 0.8048], ["Al", 0.8278, 0.2791, 0.8356], ["O", 0.1054, 0.8605, 0.5753], ["Al", 0.8815, 0.3684, 0.5308], ["O", 0.0401, 0.467, 0.5923], ["O", 0.374, 0.5455, 0.9199], ["O", 0.9545, 0.673, 0.8147], ["Al", 0.3397, 0.5215, 0.7384]]}, "definitions": "The barrier for holes is the channel's valence edge less the insulator's, and that for electrons is the insulator's conduction edge less the channel's. By our own rule, the glass's valence edge passes over one filled level for every 20 anions, which in oxides usually puts it 0.2 to 0.7 eV under the highest, and with nitrogen can put it further. Its conduction edge passes over up to as many empty levels that are spread over fewer than ten atoms.", "run_times": ["r²SCAN and HSE06 on the channel's crystal in our DFT code (8 atoms): 46 s on 16 vCPUs (Intel Xeon).", "melt, quench and vibrations of the glass with PET-MAD, 6 runs (115 atoms): 1,023 to 2,769 s each on 4 vCPUs (AMD EPYC, Intel Xeon).", "r²SCAN relaxation of the glass in our DFT code, 6 runs (115 atoms): 111 to 410 s each on 16 vCPUs (AMD EPYC, Intel Xeon).", "levels of the glass in our DFT code, once with HSE06 and twice with dielectric-dependent PBE0, 6 runs (115 atoms): 162 to 197 s each on 16 vCPUs (AMD EPYC).", "melt and quench of the insulator on the channel with PET-MAD, 10 runs (250 atoms): 612 to 1,715 s each on 16 vCPUs (AMD EPYC, Intel Xeon).", "r²SCAN relaxation of the stack in our DFT code, 10 runs (250 atoms): 239 to 473 s each on 16 vCPUs (AMD EPYC, Intel Xeon)."]}